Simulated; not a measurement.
{"formula": "AgBiSnS4", "space_group": "Imma", "property": "phonon spectrum", "method": {"name": "harmonic phonons by finite displacements in r²SCAN+rVV10", "program": "Our DFT code for the forces and phonopy 4.13 for the interpolation, with our own scripts for the force constants and sums", "known_error": "In our tests of r²SCAN, 11 of 136 crystals with a measured structure had an imaginary mode, and in 7 crystals whose lowest mode was at 20i to 73i cm⁻¹, VASP's lay within 9 cm⁻¹ of it."}, "notes": ["The force constants are from frozen waves at 5 distinct wavevectors, on a superlattice that is at least 15 Å across.", "The LO–TO splitting is from Born charges and ε∞ found by perturbation theory in our DFT code with r²SCAN.", "The zone's boundary is listed only where a wave doubles the cell.", "The dispersion's lines are in the reciprocal axes of the conventional cell, and run from Γ up to the wave that doubles the primitive cell. A point with * is interpolated, which is least sure for the lowest branches, and can make a real mode imaginary. At ζ = 0 the longitudinal modes have their shift for that direction.", "A negative frequency is an imaginary one.", "Wavevectors q are in the reciprocal axes of the conventional cell.", "The vibrations are calculated without spin–orbit coupling, which can shift them with such heavy atoms.", "The remaining notes are on the crystal's structure and ground state.", "r²SCAN+rVV10 puts Cu's and Ag's filled d levels too high, so such a compound's gap is typically 0.6 to 1.1 eV too narrow, and can close."], "caution": "Some of these results are doubtful; see the notes after them.", "values": {"has_imaginary_modes": true, "most_imaginary_frequency_cm-1": -15, "most_imaginary_at": "q = (0, 0, 1)", "highest_frequency_cm-1": 322, "optical_frequencies_at_gamma_cm-1": [38, 42, 47, 49, 56, 64, 65, 73, 74, 75, 77, 110, 126, 138, 140, 153, 171, 174, 183, 185, 188, 195, 210, 218, 224, 224, 228, 233, 245, 253, 255, 283, 285, 285, 289, 290, 298, 311, 318], "frequencies_at_zone_boundary_cm-1": {"q = (0, 0, 1)": [-15, 40, 42, 51, 51, 60, 62, 63, 66, 71, 75, 79, 94, 108, 110, 113, 118, 121, 135, 143, 155, 179, 180, 181, 199, 209, 240, 240, 248, 250, 257, 261, 262, 268, 281, 283, 286, 292, 295, 295, 301, 314], "q = (1/2, 0, 1/2)": [19, 25, 33, 42, 51, 56, 56, 58, 63, 68, 71, 97, 102, 107, 110, 110, 122, 123, 145, 147, 152, 184, 188, 197, 206, 208, 219, 229, 233, 248, 252, 265, 267, 272, 273, 277, 278, 284, 295, 298, 311, 319], "q = (0, 1/2, 1/2)": [25, 31, 38, 42, 47, 56, 60, 62, 64, 64, 76, 84, 87, 100, 102, 128, 128, 141, 148, 158, 166, 168, 183, 193, 210, 218, 222, 230, 236, 243, 255, 255, 263, 265, 279, 281, 282, 285, 295, 299, 305, 321], "q = (1/2, 1/2, 0)": [31, 31, 39, 39, 60, 60, 63, 63, 66, 66, 82, 82, 102, 102, 107, 107, 134, 134, 139, 139, 181, 181, 201, 201, 208, 208, 216, 216, 248, 248, 257, 257, 268, 268, 272, 272, 285, 285, 300, 300, 306, 306]}, "dispersion_cm-1": {"(ζ, 0, 0)": {"ζ = 0": [0, 0, 0, 38, 42, 47, 49, 56, 65, 65, 73, 74, 75, 77, 110, 126, 139, 140, 153, 171, 174, 183, 185, 188, 210, 214, 224, 224, 228, 233, 245, 253, 255, 267, 283, 285, 285, 289, 290, 303, 311, 318], "ζ = 1/2*": [21, 39, 39, 46, 47, 54, 56, 59, 62, 65, 82, 87, 97, 107, 109, 109, 133, 141, 145, 145, 155, 168, 190, 191, 199, 204, 225, 229, 234, 250, 252, 262, 270, 272, 273, 278, 278, 290, 292, 306, 307, 314], "ζ = 1": [-15, 40, 42, 51, 51, 60, 62, 63, 66, 71, 75, 79, 94, 108, 110, 113, 118, 121, 135, 143, 155, 179, 180, 181, 199, 209, 240, 240, 248, 250, 257, 261, 262, 268, 281, 283, 286, 292, 295, 295, 301, 314]}, "(0, ζ, 0)": {"ζ = 0": [0, 0, 0, 38, 42, 47, 49, 56, 64, 65, 73, 74, 75, 77, 126, 130, 138, 139, 171, 174, 183, 185, 188, 195, 210, 215, 218, 224, 224, 228, 233, 245, 253, 255, 283, 285, 289, 290, 298, 302, 311, 318], "ζ = 1/2*": [34, 35, 35, 44, 52, 59, 59, 63, 64, 74, 74, 75, 82, 85, 118, 124, 128, 151, 158, 162, 165, 178, 183, 192, 193, 207, 226, 228, 242, 243, 245, 258, 263, 264, 280, 283, 285, 290, 294, 299, 311, 313], "ζ = 1": [-15, 40, 42, 51, 51, 60, 62, 63, 66, 71, 75, 79, 94, 108, 110, 113, 118, 121, 135, 143, 155, 179, 180, 181, 199, 209, 240, 240, 248, 250, 257, 261, 262, 268, 281, 283, 286, 292, 295, 295, 301, 314]}, "(0, 0, ζ)": {"ζ = 0": [0, 0, 0, 38, 42, 47, 49, 56, 64, 65, 73, 74, 75, 77, 110, 135, 138, 139, 153, 172, 174, 185, 188, 195, 210, 218, 224, 224, 228, 232, 233, 252, 253, 255, 283, 285, 285, 289, 298, 299, 317, 318], "ζ = 1/2*": [18, 31, 36, 45, 49, 51, 57, 60, 62, 64, 70, 76, 82, 87, 114, 129, 131, 140, 149, 161, 164, 176, 177, 183, 197, 212, 225, 234, 238, 240, 251, 257, 263, 268, 277, 282, 285, 292, 297, 298, 305, 321], "ζ = 1": [-15, 40, 42, 51, 51, 60, 62, 63, 66, 71, 75, 79, 94, 108, 110, 113, 118, 121, 135, 143, 155, 179, 180, 181, 199, 209, 240, 240, 248, 250, 257, 261, 262, 268, 281, 283, 286, 292, 295, 295, 301, 314]}}, "density_of_states": {"bin_width_cm-1": 20, "percent_of_modes": [1, 6, 10, 10, 6, 4, 5, 5, 4, 7, 4, 6, 7, 9, 9, 6, 0], "percent_imaginary": "<0.1"}, "mean_frequency_cm-1": null, "zero_point_energy_meV_per_atom": null, "vibrational_entropy_J_per_K_mol_atoms": null, "isochoric_heat_capacity_J_per_K_mol_atoms": null}, "structure": {"cell": {"a": 7.722, "b": 7.891, "c": 11.138}, "sites": [["Ag", "4e", 0, 0.25, 0.6272], ["Bi", "4a", 0, 0, 0], ["Sn", "4c", 0.25, 0.25, 0.25], ["S", "8h", 0, 0.0242, 0.2522], ["S", "8i", 0.2527, 0.25, 0.0222]], "relaxed_in": "r²SCAN+rVV10", "starting_structure": "a calculated one from the Alexandria database"}, "ground_state": {"method": "r²SCAN+rVV10", "program": "our DFT code", "energy_above_hull_meV_per_atom": 26, "magnetic_order": "none"}, "notes_on_the_results": {"notes": ["There are imaginary modes at 1 of the 5 wavevectors that were calculated. The lowest calculated mode is 15i cm⁻¹ at the zone-boundary point q = (0, 0, 1). It has 62% of its kinetic energy on Bi, 25% on S and 13% on Ag. So the crystal would probably distort at 0 K, unless zero-point motion prevents it. Heat can make such a structure stable, which harmonic phonons can't show.", "The optical frequencies at Γ are without the shift of the longitudinal modes, which takes none above the highest.", "The sums over the modes don't count as values, since they need every mode to be real. With every imaginary mode taken as a real one of the same size, the sums over the zone give a mean frequency of 169 cm⁻¹, a zero-point energy of 31.4 meV per atom, and at 298 K an entropy of 36.2 and a heat capacity of 23.3 J/(K·mol of atoms)."]}, "run_times": {"this_property": ["Our DFT code, r²SCAN+rVV10 single point, 65 runs: from 14 s (14 atoms, 6×6×6 k-mesh) to 2.0 min (28 atoms, 108 k-points) on 16 vCPUs, summing to 63 min.", "Our DFT code, r²SCAN DFPT permittivity and Born charges with their ground state (14 atoms, 72 k-points, 6×6×6 k-mesh for the density and further k-points of its own for the field's response): 1.8 min on 16 vCPUs (AMD EPYC).", "phonopy, phonon spectrum and thermal properties from given force constants (14 atoms): 7 s on 4 vCPUs (Intel Xeon).", "phonopy, phonon density of states from given force constants (14 atoms): 3 s on 4 vCPUs (Intel Xeon).", "phonopy, phonon dispersion from given force constants (14 atoms): 2 s on 4 vCPUs (Intel Xeon).", "Together these used 17 vCPU-hours."]}}